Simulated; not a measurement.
{"formula": "CsGeBr3", "space_group": "R3m", "property": "relaxed structure and ground state", "method": {"name": "r²SCAN-L", "program": "VASP 6.6.1", "in_general": "The crystal is relaxed with density functional theory in VASP, a plane-wave PAW code, using r²SCAN-L, a meta-GGA functional that takes the density's Laplacian in place of the orbitals' kinetic energy, with spin. DFT starts from a learned potential's guess (PET-MAD or PET-OMat) where that lies near the starting structure, and from the starting structure too where the guess goes far. A few collinear magnetic orders are tried wherever a moment survives, and the relaxation keeps the starting symmetry unless such an order lowers it. All this is at 0 K, for perfectly ordered crystals, without zero-point energy, spin–orbit coupling, a Hubbard U or long-range dispersion forces. VASP gives the energies, forces and stresses, and our own optimiser moves the atoms and the cell, with the stress corrected for the finite cutoff. With moments it converges badly in VASP at these settings. In our tests on 16 small magnets a tenth of its runs failed, and only four crystals had a result after four or more hours on 16 CPUs. Four elements that it doesn't take here converged in it to energies that seem too low by over 0.1 eV per atom, and a compound could do the same.", "caveats": ["In our tests this functional took one or more elements, which it isn't run on, to energies that seem too low by over 0.1 eV per atom. A compound could do the same."]}, "structure": {"cell": {"a": 7.912, "c": 10.058}, "sites": [["Cs", "3a", 0, 0, 0], ["Ge", "3a", 0, 0, 0.4772], ["Br", "9b", 0.1589, 0.8411, 0.346]], "relaxed_in": "r²SCAN-L", "starting_structure": "a calculated one from the Materials Project", "before_relaxation": {"space_group": "R3m", "cell": {"a": 7.939, "c": 10.005}, "sites": [["Cs", "3a", 0, 0, 0], ["Ge", "3a", 0, 0, 0.4758], ["Br", "9b", 0.1589, 0.8411, 0.3452]]}}, "values": {"volume_Å3_per_atom": 36.35, "density_g_per_cm3": 4.07, "formation_energy_eV_per_atom": -1.203, "band_gap_eV": 1.51, "least_direct_gap_eV": 1.51, "magnetic_order": "none"}, "notes_on_the_results": {"notes": ["Relaxed CsGeBr₃: space group R3m, 5 atoms in the primitive cell, 36.35 Å³ per atom, 4.07 g/cm³", "Neighbours: Cs has 12 Br (6 at 3.96, 3 at 4.01 and 3 at 4.10 Å) [CsBr₁₂ cuboctahedron]. Ge has 6 Br (3 at 2.55 and 3 at 3.14 Å) [GeBr₃ trigonal pyramid]. Br has 2 Ge at 2.55 and 3.14 Å (171° apart) and 4 Cs (2 at 3.96, 1 at 4.01 and 1 at 4.10 Å).", "Formation energy: −1.203 eV per atom, from bcc Cs (space group Im-3m), Ge (space group Fd-3m) and solid Br₂ (space group Cmce).", "Magnetism: no moments survive from a start with parallel spins.", "Band gap (r²SCAN-L): 1.51 eV, direct, at the zone-boundary point k = (0, 0, 1.5). Here k is in the reciprocal axes of the conventional cell."]}, "run_times": {"this_calculation": ["VASP, r²SCAN-L single point (5 atoms, 32 k-points, spin-polarised, light settings): 2.8 min on 4 vCPUs (AMD EPYC).", "The learned potential PET-OMat, finite-difference Hessian to precondition DFT's relaxation, 2 runs (5 atoms): 10 to 14 s each on 4 vCPUs (AMD EPYC).", "VASP, r²SCAN-L relaxation (5 atoms, 32 k-points, 3 steps): 3.6 min on 4 vCPUs (AMD EPYC).", "VASP, r²SCAN-L relaxation (5 atoms, 108 k-points, 3 steps): 3.0 min on 16 vCPUs (AMD EPYC).", "VASP, r²SCAN-L single point with band energies (5 atoms, 54 k-points, bands at 68 k-points): 4.4 min on 4 vCPUs (AMD EPYC).", "Together these used 93 vCPU-minutes."]}}